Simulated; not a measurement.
{"formula": "Sr2Pt4GeSi3", "space_group": "P-4m2", "property": "plasma frequency and Fermi velocity", "method": {"name": "r²SCAN", "program": "The DFT code and BoltzTraP2 26.3.1", "known_error": "In our tests on 28 metals, its plasma frequencies missed the measured ones by 13% in the median and were mostly too high, most of all in the magnets Fe and FeSn, at 1.7 and 2.6 times the measured."}, "notes": ["BoltzTraP2 interpolated the bands from 288 irreducible k-points. The sums over the Fermi surface are at 300 K, without spin–orbit coupling. The plasma frequency is Drude's, unscreened. All electrons are taken to have one mean free path λ, which isn't calculated. Correlations that make electrons heavier are left out."], "values": {"plasma_frequency_eV": 4.89, "rms_fermi_velocity_1e5_m_per_s": 6.49, "resistivity_times_mean_free_path_1e-16_ohm_m2": 13.7, "lowest_plasma_frequency_eV": 2.81, "highest_plasma_frequency_eV": 5.65, "resistivity_times_mean_free_path_along_best_axis_1e-16_ohm_m2": 10.0, "resistivity_times_mean_free_path_along_worst_axis_1e-16_ohm_m2": 48.9}, "structure": {"cell": {"a": 4.34, "c": 9.898}, "sites": [["Sr", "2g", 0, 0.5, 0.2536], ["Pt", "1a", 0, 0, 0], ["Pt", "1b", 0.5, 0.5, 0], ["Pt", "2g", 0, 0.5, 0.6271], ["Ge", "1c", 0.5, 0.5, 0.5], ["Si", "1d", 0, 0, 0.5], ["Si", "2g", 0, 0.5, 0.8769]], "relaxed_in": "r²SCAN", "starting_structure": "a calculated one from the Alexandria database"}, "ground_state": {"method": "r²SCAN", "program": "dft", "energy_above_hull_meV_per_atom": 27, "magnetic_order": "none"}, "notes_on_the_results": {"notes": ["The plasma frequency is 5.65 eV in the ab plane and 2.81 along c, with a root mean square of 4.89. On their own k-mesh, these sums have 0.41 states per eV and atom at the Fermi level.", "The resistivity times λ is 10.0 × 10⁻¹⁶ Ω m² in the ab plane and 48.9 along c, with a harmonic mean of 13.7."]}, "run_times": {"this_property": ["r²SCAN single point with band energies (10 atoms, 256 k-points, bands at 50 k-points): 28 s on 4 vCPUs (AMD EPYC).", "r²SCAN single point with band energies, 4 runs (10 atoms, 256 k-points): from 11 s (bands at 126 k-points) to 31 s (bands at 320 k-points) on 16 vCPUs (AMD EPYC), summing to 89 s.", "BoltzTraP2, band interpolation and Boltzmann transport, 3 runs (10 atoms, 7 bands): from 7 s (50 irreducible k-points) to 7 s (288 irreducible k-points) on 4 vCPUs (AMD EPYC), summing to 21 s.", "Together these used 27 vCPU-minutes."]}}